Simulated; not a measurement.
{"formula": "TaVS4", "space_group": "P2/m", "property": "magnetocrystalline anisotropy and orbital moments", "method": {"name": "r²SCAN with spin–orbit coupling, in the projected form, by second variation, summed by tetrahedra", "program": "dft", "known_error": "On 20 ferromagnetic metals in our tests, given their measured structures and orders, it had the measured easy direction for 16 and the anisotropy constant within a factor of two for 10, but another order can reverse its sign. r²SCAN has no unique form for spins that can tilt. On 60 random magnets with small cells, in the DFT code but with smearing, older PAW data and coarser k-meshes, the spin–orbit part in its multicollinear form, which we trust less, differed from the projected form's by a median of 21%, and had the other sign for 6. In the projected form, second variation came within 10% of self-consistent runs for 56 of the 58 of those that had both."}, "notes": ["With so heavy an element, second variation can be a third off a self-consistent result.", "The anisotropy is for 0 K, and includes the dipolar energy. We haven't tested the orbital moments against measurements.", "An element's sites are numbered as they come in the structure.", "The remaining notes are on the crystal's structure and ground state.", "Without a U, r²SCAN+rVV10 can turn an insulating sulfide or selenide with moments into a metal, as r²SCAN did GaV₄S₈ in our tests, though most such metals had no gap in HSE06 either.", "r²SCAN+rVV10 can give a metal moments that are too large, or that the real one lacks, and can choose the wrong order."], "structure": {"cell": {"a": 5.834, "b": 3.364, "c": 6.311, "beta": 108.61}, "sites": [["Ta", "1a", 0, 0, 0], ["V", "1e", 0.5, 0.5, 0], ["S", "2m", 0.2563, 0, 0.7606], ["S", "2n", 0.2532, 0.5, 0.2467]], "relaxed_in": "r²SCAN+rVV10", "starting_structure": "a calculated one from the Alexandria database"}, "values": {"anisotropy_constant_MJ_per_m3": 0.064, "anisotropy_energy_meV_per_magnetic_atom": 0.047, "easy_axis": "[1 0 0.54]", "hard_axis": "[1 0 −3]", "direction_is_clear_of_the_k_point_error": true, "orbital_moments_μB": {"spins along [1 0 0.54]": {"V": -0.018}, "spins along b": {"V": -0.023}}}, "ground_state": {"method": "r²SCAN+rVV10", "program": "dft", "energy_above_hull_meV_per_atom": 13, "magnetic_order": "antiferromagnetic"}, "notes_on_the_results": {"notes": ["In the calculated order, spins are parallel out to 3.36 Å, and opposed in all of the V–V pairs at 5.83 Å and in none at 6.31 Å. The real crystal's pattern can be another.", "Spin–orbit coupling is added to the collinear state by second variation. In r²SCAN the spin moments within atomic spheres are V ±1.41, S1 ±0.03 μB.", "The easiest direction is [1 0 0.54]. Spins along b cost 0.047 meV per magnetic atom more, and along [1 0 −3], the hardest, 0.072. The barrier between the first two is K = 0.064 MJ/m³, to within about 0.020 from the k-points and how they are summed.", "In meV per magnetic atom, the energy along b less that along [1 0 0.54] is made of +0.055 from spin–orbit coupling in second variation with smearing, +0.007 from removing the smearing and −0.015 from the dipolar fields between the atoms (without a sample's shape). Half the change in each element's spin–orbit energy is Ta +0.081, V −0.033, S +0.008. That splits what two elements cause together equally between them, and would add up to the first part if second order were exact.", "Orbital moments are means over a site's atoms, projected on orthogonalised (Löwdin) atomic orbitals, in second variation, and positive where parallel to the atom's spin.", "The dipolar part is summed over the spin density of the run without spin–orbit coupling. It leaves out each atom's field on itself, taking an atom to be all the points that lie nearest to it. With touching spheres as the atoms, it would be −0.014 meV per magnetic atom, in place of −0.015.", "In its projected form, r²SCAN sees the spin density only along the direction that is being tested, so a tilt of the spins away from that direction has no exchange field.", "The finest k-mesh has 1,440 points. The directions' energies are summed on it by tetrahedra, which have no smearing but converge more slowly with the k-mesh. The density, the spin and orbital moments and the elements' shares have a Gaussian smearing of 0.1 eV. The PAW data and the cutoff, of 429 eV, are the defaults of the DFT code.", "The remaining notes are on the crystal's structure and ground state.", "Another structure of this formula, one from our own calculations in space group Pmn2_1, lies 8 meV per atom below the crystal."]}, "run_times": {"this_property": ["r²SCAN single point (12 atoms, 180 k-points, spin-polarised): 34 s on 8 vCPUs (Intel Xeon).", "NumPy and SciPy, dipolar sum over the spin density: 4 s on 8 vCPUs (Intel Xeon).", "r²SCAN single point with force-theorem magnetic anisotropy, continued from the converged state (12 atoms, 180 k-points, 1,440-point k-mesh for the non-self-consistent bands, spin-polarised): 3.0 min on 8 vCPUs (Intel Xeon).", "Together these used 29 vCPU-minutes."]}}